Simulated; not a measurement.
{"formula": "Sc6CAs2", "space_group": "P2_1/c", "property": "orbital make-up of the electronic states", "method": {"name": "r²SCAN, with Löwdin's projections of the states", "program": "our DFT code", "known_error": "In our tests on 61 crystals, our DFT code and VASP agreed within 0.05 eV on a centre and 1 point on a share nine times in ten, but another choice of orbitals often changes a share by 10 to 60% of itself, and typically moves a centre by 0.1 eV, or by 0.3 for an early metal's d and 0.7 for a metal's p."}, "notes": ["Our DFT code projects the states on free atoms' orbitals, made orthogonal by Löwdin's method, and our own script averages over energy, so counts and shares are approximate.", "A shell's centre is the mean energy of the middle 80% of its filled states, over all its element's atoms, and its marks are the means around their 10% and 90% points. Its count includes its share of the bonds, so a formally empty shell has one too.", "Energies are from the Fermi level, and states are counted down to −17 eV. A shell may have gaps between its marks, so its centre is a mean and needn't be a level. Weight in a distant band can pull a mark far out, and the centre too.", "Densities of states are of both spins, and are converged to about 5%, except beside narrow peaks and in dips. Those at the Fermi level are averaged over about 0.1 eV, so beside a steep edge they take in its tail.", "The rest of the states lies in shells that aren't named, such as most elements' outer s, or in no orbital, as between the atoms. Most metals' empty p shells aren't projected on, so their neighbours' counts and shares take in part of that weight.", "The d shell of Sc is wide enough to take in part of the neighbours' states, so its weight in the filled states and at the Fermi level can be too high."], "caution": "The crystal's structure or ground state is in some doubt; see the notes after the results.", "structure": {"cell": {"a": 5.846, "b": 6.967, "c": 10.244, "beta": 122.6}, "sites": [["Sc", "4e", 0.1247, 0.03, 0.2491], ["Sc", "4e", 0.1948, 0.7008, 0.0515], ["Sc", "4e", 0.3748, 0.1682, 0.0501], ["C", "2a", 0, 0, 0], ["As", "4e", 0.3169, 0.1141, 0.7502]], "relaxed_in": "r²SCAN", "starting_structure": "a calculated one from the Alexandria database"}, "values": {"filled_shells": {"Sc 3d": {"electrons_per_atom": 1.9, "centre_eV": -1.86, "lower_mark_eV": null, "upper_mark_eV": -0.3}, "C 2p": {"electrons_per_atom": 3.5, "centre_eV": -2.73, "lower_mark_eV": -4.3, "upper_mark_eV": -1.8}, "As 4s": {"electrons_per_atom": 1.6, "centre_eV": -11.7, "lower_mark_eV": -12.0, "upper_mark_eV": -10.3}, "As 4p": {"electrons_per_atom": 4.1, "centre_eV": -3.74, "lower_mark_eV": -4.8, "upper_mark_eV": -2.4}}, "states_at_the_fermi_level_per_eV_per_atom": 0.57, "mean_states_per_eV_per_atom_in_ranges_from_the_fermi_level": {"−1.5 to 0 eV": 0.59, "−0.3 to 0 eV": 0.5, "0 to 0.3 eV": 0.81, "0 to 1.5 eV": 0.81}, "shares_at_the_fermi_level_percent": {"Sc 3d": 86, "As 4p": 2, "C 2p": 2, "the rest": 11}, "states_at_the_fermi_level_per_eV_per_atom_of_its_element": {"Sc 3d": 0.73, "C 2p": 0.078, "As 4s": 0.006, "As 4p": 0.049}}, "ground_state": {"method": "r²SCAN", "program": "our DFT code", "energy_above_hull_meV_per_atom": 1, "magnetic_order": "ferromagnetic"}, "notes_on_the_results": {"notes": ["Part of Sc 3d lies far down, among the s bands, which pull its lower mark down to −6.0 eV, so that isn't given as a value.", "Within 1.5 eV of the Fermi level the density of states, per eV and atom and averaged over about 0.1 eV, is highest (1.04) at −0.70 eV. It stays above half of that from −1.03 to −0.18 eV. Within 1.5 eV of the Fermi level it is lowest (0.044) at the lower end of that range.", "The remaining notes are on the crystal's structure and ground state.", "DFT often gives a metal weak moments that the real one lacks, so this one's may not be real."]}, "run_times": {"this_property": ["Our DFT code, r²SCAN single point with density of states (18 atoms, 120 k-points, 880-point k-mesh for the density of states, spin-polarised): 3.1 min on 16 vCPUs (AMD EPYC)."]}}